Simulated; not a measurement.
{"formula": "ZrSnTe", "space_group": "P4/nmm", "property": "electron–phonon coupling and superconductivity", "method": {"name": "Harmonic phonons and their coupling to the electrons by linear response in r²SCAN, without spin–orbit coupling, and then the isotropic Eliashberg equations, with an assumed μ* of 0.13, the conventional value (arXiv:cond-mat/9604124), which we take at the phonons' root mean square energy", "program": "dft", "known_error": "In our tests on 39 superconductors it gave 0.3 to 5.5 times the measured transition temperature, and typically 1.3 times, on 20 its λ was typically 1.5 times the value inferred from experiment, and a few metals that hardly superconduct, or don't, got transitions of up to 12 K."}, "notes": ["The mesh of phonons stands for a supercell 12 Å wide. The electrons' smearing of 0.4 eV, with which the phonons were calculated, can hide a weak charge-density wave. For the sums over the Fermi surface, the phonons and their coupling were interpolated onto a much denser mesh.", "A transition temperature of zero means that none was found down to 0.1 K."], "caution": "Some of these results are doubtful; see the notes after them.", "structure": {"origin_choice": 2, "cell": {"a": 4.095, "c": 8.785}, "sites": [["Zr", "2c", 0.25, 0.25, 0.2635], ["Sn", "2a", 0.75, 0.25, 0], ["Te", "2c", 0.25, 0.25, 0.6198]], "relaxed_in": "r²SCAN", "starting_structure": "a calculated one from the Materials Project"}, "values": {"electron_phonon_coupling_lambda": 0.12, "lambda_by_the_element_that_moves": {"Zr": 0.04, "Sn": 0.04, "Te": 0.04}, "three_lowest_branches_share_of_lambda_percent": 17, "most_strongly_coupled_share_of_the_zone_that_gives_half_of_lambda_percent": 30, "superconducting_temperature_K": 0.0, "superconducting_temperature_at_other_mu_star_K": {"0.10": 0, "0.16": 0}, "superconducting_temperature_anisotropic_K": 0.0, "sommerfeld_coefficient_with_phonon_enhancement_mJ_per_K2_per_mol_of_formula_units": 1.4, "states_of_both_spins_at_fermi_level_per_eV_per_atom": 0.18, "plasma_energy_eV": 2.2, "root_mean_square_fermi_speed_1e6_m_per_s": 0.49, "coupling_weighted_logarithmic_mean_phonon_energy_meV": 15, "coupling_weighted_root_mean_square_phonon_energy_meV": 17, "lambda_times_mean_square_phonon_energy_meV2": 33, "phonon_energy_below_which_half_of_lambda_lies_meV": 16, "highest_phonon_energy_meV": 26}, "ground_state": {"method": "r²SCAN", "program": "dft", "energy_above_hull_meV_per_atom": 0, "magnetic_order": "none"}, "notes_on_the_results": {"notes": ["The density of states is averaged over much less than 0.1 eV, and a mean over that range differs from it.", "With an eighth of the points on the mesh for the Fermi surface, λ comes out 2% lower. The density of states on the mesh for the Fermi surface is 4% below the converged one, so λ is probably about as much too low. The figure that is given for the states at the Fermi level is the converged one, and not the mesh's. The phonons' own mesh wasn't refined. At q = (0, 0, 0.5), q = (0.5, 0, 0.5) and q = (0.5, 0.5, 0.5) in the reciprocal axes of the cell that is given, where a distortion would double the primitive cell, the phonons are merely interpolated, so an instability there could be missed."]}, "run_times": {"this_property": ["r²SCAN single point, 3 runs (6 atoms): from 5 s (64 k-points) to 9 s (576 k-points) on 4 vCPUs, summing to 19 s.", "r²SCAN relaxation, 2 runs (6 atoms): 10 s (294 k-points, 5 steps) and 12 s (128 k-points, 4 steps) on 4 vCPUs.", "r²SCAN DFPT electron–phonon coupling with its ground state, Boltzmann resistivity and Eliashberg equations (6 atoms, 216 k-points, 8-point q-mesh, 8,000-point fine k- and q-mesh): 32 min on 16 vCPUs (Intel Xeon).", "Together these used 8.6 vCPU-hours."]}}